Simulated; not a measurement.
{"formula": "Ni2PtCu2Ga2", "space_group": "C2/m", "property": "plasma frequency and Fermi velocity", "method": {"name": "r²SCAN", "program": "The DFT code and BoltzTraP2 26.3.1", "known_error": "In our tests on 28 metals, its plasma frequencies missed the measured ones by 13% in the median and were mostly too high, most of all in the magnets Fe and FeSn, at 1.7 and 2.6 times the measured."}, "notes": ["BoltzTraP2 interpolated the bands from 1675 irreducible k-points. The sums over the Fermi surface are at 300 K, without spin–orbit coupling. The plasma frequency is Drude's, unscreened. All electrons are taken to have one mean free path λ, which isn't calculated. Correlations that make electrons heavier are left out."], "values": {"plasma_frequency_eV": 5.61, "rms_fermi_velocity_1e5_m_per_s": 5.81, "resistivity_times_mean_free_path_1e-16_ohm_m2": 9.35, "lowest_plasma_frequency_eV": 4.73, "highest_plasma_frequency_eV": 6.29, "resistivity_times_mean_free_path_along_best_axis_1e-16_ohm_m2": 7.4, "resistivity_times_mean_free_path_along_worst_axis_1e-16_ohm_m2": 13.1}, "structure": {"cell": {"a": 7.997, "b": 3.636, "c": 6.074, "beta": 97.61}, "sites": [["Ni", "4i", 0.1396, 0, 0.4339], ["Pt", "2a", 0, 0, 0], ["Cu", "4i", 0.4278, 0, 0.3034], ["Ga", "4i", 0.2852, 0, 0.8127]], "relaxed_in": "r²SCAN", "starting_structure": "a calculated one from the Alexandria database"}, "ground_state": {"method": "r²SCAN", "program": "dft", "energy_above_hull_meV_per_atom": 75, "magnetic_order": "none"}, "notes_on_the_results": {"notes": ["The plasma frequency is 6.29 eV at 5° from the normal to the bc plane, 5.71 along b and 4.73 at 5° from c, with a root mean square of 5.61. On their own k-mesh, these sums have 0.45 states per eV and atom at the Fermi level.", "The resistivity times λ is 7.40 × 10⁻¹⁶ Ω m² at 5° from the normal to the bc plane, 9.15 along b and 13.1 at 5° from c, with a harmonic mean of 9.35."]}, "run_times": {"this_property": ["r²SCAN single point with band energies, 6 runs (7 atoms, 576 k-points): from 12 s (bands at 224 k-points) to 14 s (bands at 320 k-points) on 16 vCPUs (AMD EPYC), summing to 79 s.", "BoltzTraP2, band interpolation and Boltzmann transport, 3 runs (7 atoms, 5 bands): from 12 s (224 irreducible k-points) to 24 s (1,675 irreducible k-points) on 4 vCPUs (AMD EPYC), summing to 49 s.", "Together these used 24 vCPU-minutes."]}}